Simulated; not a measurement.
{"material": "LuHg", "space_group": "Pm-3m (221)", "method": "Plane-wave PAW DFT in our DFT code, on a perfect, fully ordered crystal, which may really be disordered, or stable only at another pressure or temperature. The main method, r²SCAN, relaxed it at 0 K within its space group, and searched its primitive cell for a lower electronic or magnetic state. Its Fermi surface is in r²SCAN, PBEsol, LAK (the meta-GGA of Lebeda, Aschebrock and Kümmel), HSE06 and r²SCAN with spin–orbit coupling, all from that structure and any moments, with no further search. Spin–orbit coupling is left out unless it's named. The interpolated bands were cut into sheets at a row of energies, for a thermal mean at 295 K, and Chambers's formula was summed over the electrons' semiclassical orbits on them, without magnetic breakdown. Except in any section on phonons, the scattering isn't calculated. Every state is assumed to have either the same mean free path λ or the same relaxation time, whose size then cancels from the weak-field Hall coefficient.", "definitions": "The Hall tensor R is that of E = (R B) × J, and is negative for electrons. Its mean is a third of its trace. The Hall density is 1/|eR|, from that mean, and counts the carriers only for a single round pocket. ρλ is the resistivity times an equal path, and its mean is that of the mean conductivity. The Hall mobility is the size of the mean R over the mean resistivity, so in an anisotropic metal it mixes directions. It's left out where the anisotropy is extreme, or puts it above the mobility for every choice of axes. The ballistic conductance is per area of the named plane. x lies along a, y in the plane of a and b, and z at right angles to both.", "tests": "Our tests, as shares of a Hall tensor's largest component (or of 0.5e-10 m³/C, if that is more), for assumed scattering: in the main method, finer meshes and sheets moved about 4,000 metals' tensors at 0 K by a median 0.3%, about one in 100 by over 10%, and the worst by 56%. Our own sum over the triangles stands in for the orbits where the usual sheets failed, where ρλ differs over tenfold between directions, or where the tensors at 0 and 295 K lie very far apart. In PBEsol, VASP with BoltzTraP2 repeated 131 cells of up to 8 atoms within a median 2.5% for equal paths and 5% for equal times, though a tenth were over about 20% off, and the worst 73%. The finer settings moved the mean transverse magnetoresistance at 100 T nm by a median 0.3% of itself and up to 20%, where it's over 0.001%. HSE06's k-mesh is twice as coarse as the others', and neither it nor the phonons' meshes were tested.", "lab_check": "Our Hall coefficients missed their lab check, which was fixed beforehand for equal paths. In 15 nonmagnetic compounds at room temperature, two of them silicides and none an aluminide, the main method's differed from the measured ones by a median 59%, with one sign wrong, and 5 of 14 elements' signs were wrong too. For equal times the compounds' differed by 57%, with no sign wrong. With the phonons' own scattering they differed by 39%, with no sign wrong, in the 14 that gave a value. Most of the measurements are of films or were read off figures, and three doubtful ones were left out. Other studies of three of our worst misses, which we looked for only afterwards, differ from those used by up to tenfold and lie nearer to ours, so these figures may overstate our errors up to twofold.", "series": ["Crystals in Pm-3m with 1 Hg and 1 X in the primitive cell: Hall coefficients", "Crystals in Pm-3m with 1 Lu and 1 X in the primitive cell: Hall coefficients"], "with_the_phonons'_scattering": {"method": "The linearised Boltzmann equation was solved at 295 K, at each functional's own 0 K lattice and without spin–orbit coupling, with harmonic phonons and their couplings from density-functional perturbation theory. It leaves out thermal expansion, anharmonicity, defects and all other scattering. The mean free path is ρλ over the resistivity, averaged over three axes.", "by_method": {"r²SCAN": {"Hall_coefficient_1e-10_m3_C": 0.488, "resistivity_uohm_cm": 20.4, "mean_free_path_nm": 5.86, "Hall_mobility_cm2_V_s": 2.4, "cell_lengths_A": [3.618, 3.618, 3.618]}, "PBEsol": {"Hall_coefficient_1e-10_m3_C": 0.928, "resistivity_uohm_cm": 23.5, "mean_free_path_nm": 5.06, "Hall_mobility_cm2_V_s": 4.0, "cell_lengths_A": [3.59, 3.59, 3.59]}, "RPBE": {"Hall_coefficient_1e-10_m3_C": 1.06, "resistivity_uohm_cm": 18.8, "mean_free_path_nm": 6.51, "Hall_mobility_cm2_V_s": 5.6, "cell_lengths_A": [3.698, 3.698, 3.698]}}, "the_resistivity's_lab_check": "This method missed its lab check. At room temperature the main method differed from the measured phonon-limited resistivities of 10 compounds by a factor of 1.6 on average (7 too low). Studies of one compound can differ by 70%. It differed from 16 less certain values, most of which include defects' resistance, by a factor of 1.9 on average (15 too low)."}, "Hall_coefficient_at_295_K_for_assumed_scattering_1e-10_m3_C": {"r²SCAN": {"equal_mean_free_paths": 1.01, "equal_relaxation_times": 0.323}, "PBEsol": {"equal_mean_free_paths": 1.07, "equal_relaxation_times": 0.381}, "LAK": {"equal_mean_free_paths": 0.982, "equal_relaxation_times": 0.288}, "HSE06": {"equal_mean_free_paths": 1.01, "equal_relaxation_times": 0.533}, "r²SCAN with spin–orbit coupling": {"equal_mean_free_paths": 0.671, "equal_relaxation_times": -0.544}}, "its_mean_for_equal_paths": {"sign": "All 5 methods with a value have it positive, though they share that assumption.", "range_across_methods_1e-10_m3_C": 0.399, "as_percent_of_their_mean_size": 42.0, "equal_times_give_the_opposite_sign_in": ["r²SCAN with spin–orbit coupling"]}, "from_that_mean": {"r²SCAN": {"sign": "as of holes", "Hall_density_1e22_per_cm3": 6.15, "Hall_density_per_atom": 1.46, "Hall_mobility_for_each_nm_of_path_cm2_V_s": 0.849}, "PBEsol": {"sign": "as of holes", "Hall_density_1e22_per_cm3": 5.81, "Hall_density_per_atom": 1.38, "Hall_mobility_for_each_nm_of_path_cm2_V_s": 0.895}, "LAK": {"sign": "as of holes", "Hall_density_1e22_per_cm3": 6.35, "Hall_density_per_atom": 1.5, "Hall_mobility_for_each_nm_of_path_cm2_V_s": 0.83}, "HSE06": {"sign": "as of holes", "Hall_density_1e22_per_cm3": 6.2, "Hall_density_per_atom": 1.47, "Hall_mobility_for_each_nm_of_path_cm2_V_s": 0.846}}, "by_band_in_r²SCAN_for_equal_paths": {"about": "The bands near the Fermi level, upwards in energy, but for those with next to no part. Two that a screw axis sticks together on a face of the zone count as one.", "bands": [{"percent_of_the_conductivity": 20.3, "part_of_the_mean_Hall_coefficient_1e-10_m3_C": 1.09}, {"percent_of_the_conductivity": 74.8, "part_of_the_mean_Hall_coefficient_1e-10_m3_C": 0.322}, {"percent_of_the_conductivity": 4.8, "part_of_the_mean_Hall_coefficient_1e-10_m3_C": -0.396}]}, "magnetoresistance": {"about": "The rise of the resistivity in a field, in % and to no finer than 0.001, for equal paths. It depends only on the field times the path. A mean is over fields and currents along x, y and z. These values have no lab check.", "transverse_mean": {"r²SCAN": {"100 T nm": 1.1, "1000 T nm": 24.0}, "PBEsol": {"100 T nm": 1.1, "1000 T nm": 24.0}, "LAK": {"100 T nm": 1.1, "1000 T nm": 24.0}, "HSE06": {"100 T nm": 1.1, "1000 T nm": 24.0}, "r²SCAN with spin–orbit coupling": {"100 T nm": 0.65, "1000 T nm": 22.0}}, "longitudinal_mean": {"r²SCAN": {"100 T nm": 0.18, "1000 T nm": 3.7}, "PBEsol": {"100 T nm": 0.21, "1000 T nm": 4.4}, "LAK": {"100 T nm": 0.19, "1000 T nm": 3.6}, "HSE06": {"100 T nm": 0.18, "1000 T nm": 3.4}, "r²SCAN with spin–orbit coupling": {"100 T nm": 0.15, "1000 T nm": 3.7}}}, "Fermi_surface": {"r²SCAN": {"rho_lambda_1e-16_ohm_m2": 12.0, "mean_speed_1e5_m_s": 7.48, "ballistic_conductance_1e15_S_m2": {"(001)": 0.541, "(110)": 0.639, "(111)": 0.681}}, "PBEsol": {"rho_lambda_1e-16_ohm_m2": 12.0, "mean_speed_1e5_m_s": 6.44, "ballistic_conductance_1e15_S_m2": {"(001)": 0.549, "(110)": 0.639, "(111)": 0.672}}, "LAK": {"rho_lambda_1e-16_ohm_m2": 11.8, "mean_speed_1e5_m_s": 7.84, "ballistic_conductance_1e15_S_m2": {"(001)": 0.546, "(110)": 0.646, "(111)": 0.689}}, "HSE06": {"rho_lambda_1e-16_ohm_m2": 11.9, "mean_speed_1e5_m_s": 8.85, "ballistic_conductance_1e15_S_m2": {"(001)": 0.541, "(110)": 0.642, "(111)": 0.687}}, "r²SCAN with spin–orbit coupling": {"rho_lambda_1e-16_ohm_m2": 12.7, "mean_speed_1e5_m_s": 7.21, "ballistic_conductance_1e15_S_m2": {"(001)": 0.508, "(110)": 0.601, "(111)": 0.642}}}, "at_0_K": {"Hall_coefficient_1e-10_m3_C": {"r²SCAN": {"equal_mean_free_paths": 1.01, "equal_relaxation_times": 0.329}}, "largest_change_of_a_component_with_finer_meshes_and_sheets_in_r²SCAN": {"equal_mean_free_paths": {"1e-10_m3_C": 0.001, "percent_of_the_largest_component": 0.1}, "equal_relaxation_times": {"1e-10_m3_C": 0.002, "percent_of_the_largest_component": 0.5}}}, "copper_calculated_likewise": {"Hall_coefficient_at_295_K_1e-10_m3_C": {"with_the_phonons'_scattering": {"r²SCAN": -0.399, "PBEsol": -0.389, "RPBE": -0.477}, "equal_mean_free_paths": {"r²SCAN": -0.357, "PBEsol": -0.358, "LAK": -0.35, "HSE06": -0.375}, "equal_relaxation_times": {"r²SCAN": -0.452, "PBEsol": -0.453, "LAK": -0.444, "HSE06": -0.472}}, "transverse_magnetoresistance_at_100_T_nm_percent": {"r²SCAN": 0.027, "PBEsol": 0.027, "LAK": 0.027, "HSE06": 0.028}}, "structure_in_r²SCAN": {"conventional_cell": {"lengths_A": [3.6175, 3.6175, 3.6175], "angles_deg": [90.0, 90.0, 90.0]}, "primitive_vectors_A": [[3.6175, 0.0, 0.0], [0.0, 3.6175, 0.0], [0.0, 0.0, 3.6175]], "fractional_sites": [["Lu", 0.0, 0.0, 0.0], ["Hg", 0.5, 0.5, 0.5]]}, "run_times": ["r²SCAN relaxation of the crystal, with a search for lower electronic states, in our DFT code (2 atoms): 23 s on 32 vCPUs (AMD EPYC 9755).", "r²SCAN Fermi sheets at 295 K, with their orbits in a magnetic field, in our DFT code (2 atoms): 64 s on 16 vCPUs (Intel Xeon).", "r²SCAN Fermi sheets at 0 K, with their orbits in a magnetic field, in our DFT code, 2 runs (2 atoms): 20 to 27 s each on 16 vCPUs (Intel Xeon).", "PBEsol Fermi sheets at 295 K, with their orbits in a magnetic field, in our DFT code (2 atoms): 54 s on 16 vCPUs (Intel Xeon).", "LAK Fermi sheets at 295 K, with their orbits in a magnetic field, in our DFT code (2 atoms): 155 s on 16 vCPUs (AMD EPYC 9755).", "HSE06 Fermi sheets at 295 K, with their orbits in a magnetic field, in our DFT code (2 atoms): 80 s on 16 vCPUs (AMD EPYC).", "r²SCAN with spin–orbit coupling Fermi sheets at 295 K, with their orbits in a magnetic field, in our DFT code (2 atoms): 43 s on 16 vCPUs (Intel Xeon).", "r²SCAN phonons and their Hall coefficient, in our DFT code (2 atoms): 218 s on 32 vCPUs (Intel Xeon).", "PBEsol relaxation of the crystal, with a search for lower electronic states, in our DFT code (2 atoms): 34 s on 32 vCPUs (Intel Xeon).", "PBEsol phonons and their Hall coefficient, in our DFT code (2 atoms): 224 s on 32 vCPUs (AMD EPYC).", "RPBE relaxation of the crystal, with a search for lower electronic states, in our DFT code (2 atoms): 16 s on 32 vCPUs (AMD EPYC).", "RPBE phonons and their Hall coefficient, in our DFT code (2 atoms): 423 s on 32 vCPUs (Intel Xeon)."]}